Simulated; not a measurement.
{"formula": "SrSc2Pt9", "space_group": "R-3m", "property": "electric field gradients and quadrupole couplings", "method": {"name": "r²SCAN", "program": "dft", "known_error": "These runs use's own PAW data, which differ from the ground state's."}, "notes": ["The gradients are for atoms at rest. Vzz is the tensor's principal value of largest size. A coupling is the size of eQVzz/h, for the isotope's tabulated quadrupole moment Q (Stone, IAEA, INDC(NDS)-0833, 2021). A site's number counts its element's sites in the structure's order.", "Spin–orbit coupling is left out, which can move the gradients at and beside Pt. In our tests it moved some heavy elements' by next to nothing, and Bi's in Bi₂Se₃ by over half."], "caution": "Some of these results are doubtful; see the notes after them.", "values": {"sites": {"Sr": {"Vzz_1e21_V_per_m2": 7.9, "asymmetry": 0.0, "isotope": "87Sr", "quadrupole_coupling_size_MHz": 58.3, "highest_NQR_line_MHz": 9.72}, "Sc": {"Vzz_1e21_V_per_m2": 0.24, "asymmetry": 0.0, "isotope": "45Sc", "quadrupole_coupling_size_MHz": 1.28, "highest_NQR_line_MHz": 0.274}, "Pt1": {"Vzz_1e21_V_per_m2": -19.2, "asymmetry": 0.0, "Vzz_axis": "along c"}, "Pt2": {"Vzz_1e21_V_per_m2": -13.3, "asymmetry": 0.0, "Vzz_axis": "along c"}, "Pt3": {"Vzz_1e21_V_per_m2": -20.8, "asymmetry": 0.59, "Vzz_axis": "at 39° to its shortest bond (to Pt)"}}}, "structure": {"cell": {"a": 5.357, "c": 26.027}, "sites": [["Sr", "3a", 0, 0, 0], ["Sc", "6c", 0, 0, 0.1427], ["Pt", "3b", 0, 0, 0.5], ["Pt", "6c", 0, 0, 0.3327], ["Pt", "18h", 0.1636, 0.8364, 0.2461]], "relaxed_in": "r²SCAN", "starting_structure": "a guess, made by putting other elements into a known structure and scaling its cell"}, "ground_state": {"method": "r²SCAN", "program": "dft", "energy_above_hull_meV_per_atom": 183, "magnetic_order": "none"}, "notes_on_the_results": {"notes": ["By Löwdin's projections in the DFT code, Pt1's d orbitals hold 8.92 electrons, and dxy + dx²−y² − (dxz + dyz)/2 − dz² is +0.19, with z along the axis of Vzz; Pt2's d orbitals hold 9.08 electrons, and dxy + dx²−y² − (dxz + dyz)/2 − dz² is +0.21, with z along the axis of Vzz; Pt3's d orbitals hold 8.96 electrons, and dxy + dx²−y² − (dxz + dyz)/2 − dz² is +0.14, with z along the axis of Vzz. These counts move charge from anions to cations, so they compare only between sites with like neighbours, and to about 0.03 electron. A positive imbalance makes Vzz more positive, but uneven p orbitals, which aren't counted, often outweigh it.", "The gradient at Pt1, Pt2 and Pt3 is what is left of large parts that cancel.", "At Sr and Sc, a coarser mesh of k-points may change the gradient by up to a quarter, or by 0.04 × 10²¹ V/m² where it is small.", "We haven't compared a gradient at Pt1, Pt2 and Pt3 with measurement, so the known error doesn't cover it."]}, "run_times": {"this_property": ["r²SCAN single point with electric field gradients (12 atoms, 864 k-points): 75 s on 4 vCPUs (Intel Xeon).", "r²SCAN single point with electric field gradients on a coarser k-mesh as a check (12 atoms, 500 k-points): 70 s on 4 vCPUs (Intel Xeon).", "r²SCAN single point (12 atoms, 500 k-points): 64 s on 4 vCPUs (Intel Xeon).", "Together these used 14 vCPU-minutes."]}}